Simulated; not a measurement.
{"formula": "TaCoNiGa", "space_group": "F-43m", "property": "relaxed structure and formation energy", "method": {"name": "r²SCAN", "program": "dft", "known_error": "On magnetic metals in our tests, it missed measured formation enthalpies by 0.08 eV per atom and volumes by 2% on average. Its competing phases and elements may have used any of our builds. Put on one zero, their energies agreed within 0.13 meV per atom in nine of ten, but about one magnetic run in fifty ended in another state."}, "notes": ["A learned potential took the relaxation's first steps, and DFT finished it. No distortion of lower symmetry was looked for, except any that an order of spins or orbitals brings, so the crystal may be unstable against one.", "The values with spin–orbit coupling rest on a further run, with no atom moved and the spins started along c. All the others leave it out.", "The hull is built from a list of measured and predicted phases of these elements, in the same method. Most of those were relaxed by a learned potential and then loosely by DFT, which in a few left the potential's cell as it was.", "In our tests the cohesive energies of 22 transition metals missed by 0.4 eV per atom on average, and a compound carries its elements' errors in proportion.", "The states at the Fermi level are averaged over about 0.1 eV.", "Our list of phases has no other structure of this formula, so none was compared.", "r²SCAN puts the magnetic metals Cr, Fe and Co too low in energy beside many of their compounds, so one that has been made can seem unstable, most of all where that element is among its competing phases. In our tests, the formation energies of CoSb, Co₂P, Zr₂Co, HfCo₂, FeGe, FeSi and Cr₃Si lay about 0.1 to 0.2 eV per atom above measured ones, but those of Pt's alloys with Cr or Fe (CrPt₃, FePt, FePt₃ and Fe₃Pt) lay about as far below.", "r²SCAN can give a metal moments that are too large, or that the real one lacks, and can choose the wrong order."], "caution": "Some of these results are doubtful; see the notes after them.", "structure": {"cell": {"a": 5.933}, "sites": [["Ta", "4a", 0, 0, 0], ["Co", "4c", 0.25, 0.25, 0.25], ["Ni", "4d", 0.75, 0.75, 0.75], ["Ga", "4b", 0.5, 0.5, 0.5]], "relaxed_in": "r²SCAN", "before_relaxation": {"source": "a calculated one from the Open Quantum Materials Database", "space_group": "F-43m", "cell": {"a": 5.958}, "sites": [["Ta", "4a", 0, 0, 0], ["Co", "4c", 0.25, 0.25, 0.25], ["Ni", "4d", 0.75, 0.75, 0.75], ["Ga", "4b", 0.5, 0.5, 0.5]]}}, "values": {"formation_energy_eV_per_atom": -0.319, "energy_above_hull_meV_per_atom": 69, "cohesive_energy_eV_per_atom": 5.36, "band_gap_eV": 0.0, "states_at_fermi_level_per_eV_per_atom": 0.44, "unenhanced_sommerfeld_coefficient_mJ_per_K2_per_mol_of_atoms": 1.04, "density_g_per_cm3": 11.72, "volume_Å3_per_atom": 13.05, "magnetic_order": "antiferromagnetic", "kind_of_order_is_decided_in_this_method": true, "net_moment_μB_per_formula_unit": 0.0, "formation_energy_with_spin_orbit_eV_per_atom": -0.318, "band_gap_with_spin_orbit_eV": 0.0, "states_at_fermi_level_with_spin_orbit_per_eV_per_atom": 0.43, "dimensions_of_bonding": 3, "is_polar": false, "nearest_neighbours_Å": {"Co–Ga": 2.57, "Ta–Ni": 2.57}, "neighbours": {"Ta": "4 Ni at 2.57 Å, 4 Co at 2.57 Å and 6 Ga at 2.97 Å", "Co": "4 Ga at 2.57 Å, 4 Ta at 2.57 Å and 6 Ni at 2.97 Å", "Ni": "4 Ta at 2.57 Å, 4 Ga at 2.57 Å and 6 Co at 2.97 Å", "Ga": "4 Co at 2.57 Å, 4 Ni at 2.57 Å and 6 Ta at 2.97 Å"}, "lowest_mixture_of_other_formulas": [{"formula": "Co2TaGa", "space_group": "Fm-3m", "share_of_atoms": 0.5, "formation_energy_eV_per_atom": -0.37, "structure_is_from": "the Materials Project"}, {"formula": "Ni2TaGa", "space_group": "P6_3/mmc", "share_of_atoms": 0.5, "formation_energy_eV_per_atom": -0.405, "structure_is_from": "Alexandria"}], "energy_above_that_mixture_meV_per_atom": 69}, "notes_on_the_results": {"notes": ["The formation energy is relative to bcc Ta, ferromagnetic fcc Co (lower in r²SCAN than its usual form), ferromagnetic fcc Ni and α-Ga.", "The Ni₂TaGa in the mixture lies 37 meV per atom below a measured form, which is in space group Fm-3m (COD 1522471).", "In its magnetic order, a distortion strains the crystal by up to 0.5% and shifts atoms by up to 0.03 Å, which is averaged out in the structure that is given."]}, "run_times": {"relaxation_and_ground_state": ["The learned potential PET-OMat, first guess at the structure, which DFT may not use (4 atoms): 10 s on 4 vCPUs (AMD EPYC).", "r²SCAN single point, 9 runs: from 5 s (4 atoms, 9×9×9 k-mesh, light settings) to 45 s (16 atoms, 216 k-points, spin-polarised, light settings) on 4 vCPUs, summing to 2.8 min.", "r²SCAN relaxation (4 atoms, 9×9×9 k-mesh, spin-polarised, 4 steps): 14 s on 4 vCPUs (Intel Xeon).", "r²SCAN relaxation, 3 runs (spin-polarised): from 12 s (4 atoms, 16×16×16 k-mesh, 4 steps) to 19 s (8 atoms, 392 k-points, 6 steps) on 16 vCPUs (AMD EPYC), summing to 48 s.", "r²SCAN single point with band energies (8 atoms, 864 k-points, bands at 213 k-points, spin-polarised): 22 s on 16 vCPUs (AMD EPYC).", "r²SCAN single point with density of states (8 atoms, 196 k-points, 1,568-point k-mesh for the density of states, spin-polarised): 13 s on 16 vCPUs (AMD EPYC).", "r²SCAN+SOC single point with density of states (8 atoms, 196 k-points, 1,568-point k-mesh for the density of states): 55 s on 16 vCPUs (AMD EPYC).", "Together these used 50 vCPU-minutes."]}}